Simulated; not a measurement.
{"material": "amorphous Y₃₆Zr₃₅La₂₉ oxide", "nominal_atomic_percent": {"La": 10.84, "O": 62.62, "Y": 13.46, "Zr": 13.08}, "how_its_cells_were_made": "The learned potential PET-MAD-S 1.6 cooled 6 melts of about 99 atoms (starting temperature 4100 to 4500 K) at 90 to 290 K/ps, with its pressure corrected to DFT's, to 45% of their starting temperature, and then to 300 K in a few ps. VASP, in r²SCAN+rVV10 without spin, then relaxed each glass's atoms and volume at 0 K. Springs kept the hot anions from pairing. So fast a quench leaves more disorder than a real glass has, and the composition may really crystallise or unmix.", "cell": "Number 1 of 6. One cell's values scatter about the glass's.", "atoms_in_the_cell": {"La": 11, "O": 62, "Y": 13, "Zr": 13}, "structure": {"method": "A learned potential's quench, last relaxed in r²SCAN+rVV10 by our DFT code.", "cubic_cell_side_angstrom": 11.243, "positions_angstrom": {"La": [[9.43, 2.89, 2.33], [1.67, 8.24, 4.77], [2.95, 9.43, 8.1], [8.01, 5.68, 9.69], [4.77, 10.47, 4.75], [0.95, 4.32, 4.54], [10.19, 3.44, 7.69], [10.61, 10.37, 2.34], [10.06, 6.55, 1.83], [0.3, 8.21, 9.99], [2.16, 1.59, 8.01]], "O": [[0.8, 8.48, 7.27], [10.36, 1.87, 9.37], [8.12, 1.19, 3.75], [3.35, 5.46, 6.22], [9.09, 5.61, 7.27], [9.13, 10.98, 6.26], [10.8, 1.3, 3.59], [2.33, 11.01, 6.48], [0.37, 10.14, 4.73], [5.15, 10.08, 0.31], [6.0, 1.72, 9.75], [3.85, 11.21, 9.36], [5.87, 4.63, 10.73], [5.48, 1.36, 6.11], [4.1, 3.87, 1.4], [8.01, 3.36, 8.85], [6.61, 7.45, 10.85], [0.32, 6.41, 5.52], [8.41, 4.85, 0.83], [7.51, 10.97, 10.96], [8.71, 8.76, 1.96], [1.05, 6.4, 0.48], [1.07, 0.11, 1.19], [1.35, 3.81, 7.58], [9.85, 1.31, 0.7], [6.01, 6.17, 2.3], [9.11, 8.35, 5.94], [2.2, 9.01, 11.2], [3.73, 8.61, 5.99], [11.15, 4.47, 2.31], [5.98, 9.26, 8.43], [6.26, 6.6, 5.06], [8.89, 6.43, 3.84], [3.7, 8.11, 2.99], [3.97, 6.99, 0.47], [9.29, 8.87, 8.52], [4.49, 1.35, 0.96], [6.13, 6.2, 8.46], [0.62, 8.3, 2.54], [6.21, 3.89, 6.25], [6.23, 9.67, 3.02], [4.35, 2.92, 8.08], [8.09, 2.33, 6.28], [2.62, 2.5, 5.56], [9.62, 7.14, 10.78], [6.58, 9.22, 5.84], [3.16, 0.23, 3.28], [0.9, 10.79, 9.0], [3.54, 7.14, 8.56], [4.7, 3.65, 4.11], [9.99, 3.59, 5.09], [5.52, 1.2, 3.44], [10.41, 10.0, 11.08], [7.2, 2.4, 1.09], [2.06, 1.79, 10.5], [0.03, 1.42, 6.47], [7.33, 0.33, 8.22], [0.35, 6.2, 8.55], [2.34, 5.8, 2.99], [7.38, 3.88, 3.45], [3.13, 4.84, 9.86], [1.97, 2.81, 2.89]], "Y": [[5.53, 8.2, 1.44], [4.46, 5.97, 3.75], [8.27, 1.75, 10.41], [8.03, 5.1, 5.26], [8.44, 8.95, 10.98], [7.72, 8.23, 4.12], [6.44, 0.29, 1.68], [11.14, 10.46, 6.97], [3.05, 11.06, 0.33], [5.39, 7.46, 6.86], [4.3, 2.9, 10.52], [1.53, 0.85, 4.53], [1.87, 4.47, 1.26]], "Zr": [[5.83, 10.85, 9.67], [7.89, 9.76, 7.29], [3.86, 2.24, 2.72], [2.18, 5.51, 8.19], [9.58, 1.41, 5.22], [4.15, 3.61, 6.17], [6.59, 4.4, 1.45], [6.52, 2.29, 7.76], [2.27, 7.67, 1.48], [0.14, 0.63, 10.69], [4.81, 6.3, 10.04], [10.37, 7.15, 6.92], [6.61, 2.35, 4.63]]}}, "density": {"method": "The volume that VASP's r²SCAN+rVV10 gave after the learned potential's quench.", "known_error": "It was 4% from the measured density (root mean square) in 45 oxide glasses and dense films.", "g_per_cm3": 5.68}, "thermal_conductivity": {"method": "Calculated by the harmonic theory of Allen and Feldman, in r²SCAN+rVV10 without spin, by our plane-wave PAW DFT code. That relaxed the cell's atoms again at its volume, to 0.003 eV/Å, and found its force constants by perturbation theory, at 500 eV and Γ. They were interpolated to 4×4×4 wavevectors, with the long-ranged forces of the Born charges. A mode's diffusivity sums its couplings to the others by the heat flux, and we gave that sum's delta function a Gaussian's standard deviation of 0.98 meV, which is four spacings of the lower half of the modes. The modes have Bose–Einstein statistics, and the structure is frozen at every temperature. Anharmonicity, the long free paths of sound waves, any electrons' heat and a film's interfaces are left out.", "known_error": "It usually reads low, and it failed its check on films. For about 55 bulk oxide glasses at room temperature, it gave a median 0.8 of the measured value, and 0.65 to 1.1 for eight in ten. About a quarter of those were measured as diffusivities, which we multiplied by our own heat capacities. For 19 oxide and nitride films the median was 0.8 too, but that range was 0.5 to 1.6, and it predicted the changes between one laboratory's films no better than assuming none. In–Zn and In–Ga–Zn oxides read 0.45 to 0.75, and no oxide of Hf or Zr could be checked. Other temperatures are nearly unchecked, and the cold values can be much lower still, as Si₃N₄'s was at 100 K.", "cautions": ["Some of these results are doubtful; see the notes after them."], "at_300_k_w_per_m_k": 0.896, "along_x_y_and_z_at_300_k_w_per_m_k": [0.929, 0.889, 0.869], "by_temperature_w_per_m_k": {"100 K": 0.477, "150 K": 0.65, "200 K": 0.767, "250 K": 0.844, "300 K": 0.896, "400 K": 0.957, "500 K": 0.989, "600 K": 1.01}, "notes_on_the_results": {"cautions": ["In this cell, some interpolated modes away from Γ are imaginary, and are left out."]}}, "dielectric_response": {"method": "Perturbation theory in r²SCAN+rVV10 by our DFT code, on a shifted 2×2×2 mesh, with the ions' part from the harmonic modes at Γ. One soft mode can dominate that part in a cell.", "known_error": "These weren't themselves checked against measurements. In 356 oxide cells both constants were a median 2% above those of a method in VASP, whose static constant erred by about 25% against measured oxides. That one was 1.6 to 1.8 times too high for five of nine films with much La or Zr, and only 0.4 to 0.6 of the four highest measured constants, those of Nb₂O₅, SrTa₂O₆, LaLuO₃ and a bismuth borate.", "electronic_dielectric_constant": 4.31, "static_dielectric_constant": 25.5, "mean_born_charges_e": {"La": 4.17, "O": -2.56, "Y": 3.84, "Zr": 4.83}}, "notes_on_the_results": {"remarks": ["1 of the 6 melts showed Bragg peaks at first, and ended amorphous only when cooled again, faster."]}, "run_times": ["r²SCAN+rVV10 relaxation, perturbation theory with a field and Allen–Feldman sums in our DFT code (99 atoms): 615 s on 16 vCPUs (AMD EPYC)."]}